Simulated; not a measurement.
{"formula": "Ga3Al5", "space_group": "Cmmm", "property": "plasma frequency and Fermi velocity", "method": {"name": "r²SCAN", "program": "The DFT code and BoltzTraP2 26.3.1", "known_error": "In our tests on 28 metals, its plasma frequencies missed the measured ones by 13% in the median and were mostly too high, most of all in the magnets Fe and FeSn, at 1.7 and 2.6 times the measured."}, "notes": ["BoltzTraP2 interpolated the bands from 4852 irreducible k-points. The sums over the Fermi surface are at 300 K, without spin–orbit coupling. The plasma frequency is Drude's, unscreened. All electrons are taken to have one mean free path λ, which isn't calculated. Correlations that make electrons heavier are left out."], "structure": {"cell": {"a": 7.906, "b": 8.089, "c": 4.09}, "sites": [["Ga", "2a", 0, 0, 0], ["Ga", "4j", 0, 0.2564, 0.5], ["Al", "2b", 0.5, 0, 0], ["Al", "4e", 0.25, 0.25, 0], ["Al", "4h", 0.2476, 0, 0.5]], "relaxed_in": "r²SCAN", "starting_structure": "a calculated one from the Alexandria database"}, "values": {"plasma_frequency_eV": 11.51, "rms_fermi_velocity_1e5_m_per_s": 15.0, "resistivity_times_mean_free_path_1e-16_ohm_m2": 5.8, "lowest_plasma_frequency_eV": 11.43, "highest_plasma_frequency_eV": 11.64, "resistivity_times_mean_free_path_along_best_axis_1e-16_ohm_m2": 5.72, "resistivity_times_mean_free_path_along_worst_axis_1e-16_ohm_m2": 5.86}, "ground_state": {"method": "r²SCAN", "program": "dft", "energy_above_hull_meV_per_atom": 75, "magnetic_order": "none"}, "notes_on_the_results": {"notes": ["The plasma frequency is 11.64 eV along a, 11.45 along c and 11.43 along b, with a root mean square of 11.51. On their own k-mesh, these sums have 0.37 states per eV and atom at the Fermi level.", "The resistivity times λ is 5.72 × 10⁻¹⁶ Ω m² along a, 5.83 along c and 5.86 along b, with a harmonic mean of 5.80."]}, "run_times": {"this_property": ["r²SCAN single point with band energies (8 atoms, 350 k-points, bands at 97 k-points): 16 s on 4 vCPUs (Intel Xeon).", "r²SCAN single point with band energies, 9 runs (8 atoms, 350 k-points): from 5 s (bands at 320 k-points) to 41 s (bands at 2,426 k-points) on 16 vCPUs, summing to 1.8 min.", "BoltzTraP2, band interpolation and Boltzmann transport, 4 runs (8 atoms, 8 bands): from 16 s (258 irreducible k-points) to 35 s (1,782 irreducible k-points) on 4 vCPUs (AMD EPYC), summing to 84 s.", "BoltzTraP2, band interpolation and Boltzmann transport (8 atoms, 8 bands, 4,852 irreducible k-points): 83 s on 32 vCPUs (AMD EPYC).", "Together these used 80 vCPU-minutes."]}}